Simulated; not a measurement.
{"formula": "C14H10O2N2Br2", "space_group": "P-1", "property": "effective masses", "method": {"name": "r²SCAN+rVV10 without spin–orbit coupling or phonons, as the bare bands' conductivity masses, averaged over each edge's carriers at 300 K", "program": "The DFT code and BoltzTraP2 26.3.1", "known_error": "We have no test on crystals of molecules, whose masses depend strongly on the functional, and whose real carriers often hop as small polarons."}, "notes": ["A carrier's mass is the harmonic mean over directions.", "The distance to the next band is the least at one k-point, among the states within 0.1 eV of the edge.", "Values are capped at 50 mₑ. A heavier mass is only rough, and the interpolation's noise can make it far too light.", "Coordinates of k are in the reciprocal axes of the conventional cell."], "caution": "The crystal's structure or ground state is in some doubt; see the notes after the results.", "structure": {"cell": {"a": 6.348, "b": 7.099, "c": 7.728, "alpha": 81.25, "beta": 80.41, "gamma": 72.26}, "sites": [["C", "2i", 0.0191, 0.1827, 0.1285], ["C", "2i", 0.0925, 0.0893, 0.2947], ["C", "2i", 0.108, 0.6466, 0.2029], ["C", "2i", 0.1153, 0.2955, 0.8239], ["C", "2i", 0.1796, 0.2124, 0.9867], ["C", "2i", 0.208, 0.7621, 0.8986], ["C", "2i", 0.2677, 0.6756, 0.0646], ["H", "2i", 0.157, 0.5812, 0.3314], ["H", "2i", 0.2699, 0.0497, 0.3075], ["H", "2i", 0.2916, 0.8607, 0.6641], ["H", "2i", 0.353, 0.1666, 0.0087], ["H", "2i", 0.4409, 0.6321, 0.0856], ["O", "2i", 0.3674, 0.7928, 0.7699], ["N", "2i", 0.0479, 0.9515, 0.5736], ["Br", "2i", 0.3329, 0.3279, 0.6288]], "relaxed_in": "r²SCAN+rVV10", "starting_structure": "a measured one from the Crystallography Open Database"}, "values": {"electron_mass_mₑ": 1.7, "electron_masses_by_direction_mₑ": {"at 10° from [01−1]": 0.64, "at 15° from [011]": 6.0, "normal to the bc plane": "over 50"}, "electron_density_of_states_mass_mₑ": 4.8, "effective_density_of_conduction_states_at_300_K_per_cm3": 2.7e+20, "conduction_bottom_at": "zone-boundary point k = (0, 0, 0.5)", "distance_to_the_next_conduction_band_eV": 1.34, "hole_mass_mₑ": 1.4, "hole_masses_by_direction_mₑ": {"at 15° from the normal to the ab plane": 0.61, "at 13° from b": 2.3, "normal to the bc plane": "over 50"}, "hole_density_of_states_mass_mₑ": 3.2, "effective_density_of_valence_states_at_300_K_per_cm3": 1.4e+20, "valence_top_at": "zone-boundary point k = (0.5, 0.5, 0.5)", "distance_to_the_next_valence_band_eV": 0.53}, "ground_state": {"method": "r²SCAN+rVV10", "program": "dft", "energy_above_hull_meV_per_atom": 337, "magnetic_order": "none"}, "notes_on_the_results": {"notes": ["Electrons, whose edge lies at the zone-boundary point k = (0, 0, 0.5): 0.64 mₑ at 10° from [01−1], 6.04 at 15° from [011] and 68 normal to the bc plane, with a harmonic mean of 1.71. Their density-of-states mass, with all bands and valleys, is 4.84 mₑ. At the edge's own wavevector, the next band lies 1.61 eV higher. Among the states within 0.1 eV of the edge, that vertical distance falls to about 1.34 eV.", "Holes, whose edge lies at the zone-boundary point k = (0.5, 0.5, 0.5): 0.61 mₑ at 15° from the normal to the ab plane, 2.33 at 13° from b and 87 normal to the bc plane, with a harmonic mean of 1.44. Their density-of-states mass, with all bands and valleys, is 3.22 mₑ. At the edge's own wavevector, the next band lies 0.80 eV lower. Among the states within 0.1 eV of the edge, that vertical distance falls to about 0.53 eV.", "The remaining notes are on the crystal's structure and ground state.", "Its volume ends 7% smaller than in the measured structure from which it began. The calculation leaves out thermal and zero-point expansion.", "In our tests on crystals of molecules, so narrow a gap in r²SCAN+rVV10 was typically 25 to 40% narrower than HSE06's, which may itself be too narrow."]}, "run_times": {"this_property": ["r²SCAN+rVV10 single point with band energies, 6 runs (30 atoms, 36 k-points): from 6 s (bands at 1 k-point) to 20 s (bands at 320 k-points) on 16 vCPUs, summing to 85 s.", "BoltzTraP2, band interpolation and Boltzmann transport (30 atoms, 3 bands, 619 irreducible k-points): 9 s on 4 vCPUs (AMD EPYC).", "Together these used 23 vCPU-minutes."]}}